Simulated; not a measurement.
{"formula": "AgBi2InS5", "space_group": "Cmc2_1", "property": "point defect", "of": {"defect": "S vacancy", "site": ["S", "4a", 0, 0.4347, 0.9328]}, "method": {"name": "DD-RSH-CAM supercell at one k-point, with the atoms held where r²SCAN left them after a search in PBEsol, and corrected for its size", "program": "VASP 6.6.1, with our DFT code for the band gap and the permittivities, and pydefect 0.10.1 for the correction", "known_error": "Seven anion vacancies' levels were 0.2 eV from measured ones on average."}, "notes": ["VASP then ran DD-RSH-CAM on six of the defect's structures and on the perfect cell, with the atoms held. Those are the states that were stable in r²SCAN or might become so, and the hybrid hasn't tested any other charge. The valence-band top is the perfect cell's highest level, moved by r²SCAN's step from its k-point to the true top, and the gap of 2.0 eV is DD-RSH-CAM's by our DFT code. These values leave out spin–orbit coupling, which narrows the ground state's gap by 0.33 eV. DD-RSH-CAM's share of exact exchange falls from 100% at short range to 11% at long range, which is the inverse of the crystal's electronic permittivity, and is half way between at 0.4 Å.", "Only the nearest neighbours are listed, so longer bonds may be left out.", "The remaining notes are on the crystal's structure and ground state.", "r²SCAN puts Cu's and Ag's filled d levels too high, so such a compound's gap is typically 0.6 to 1.1 eV too narrow, and can close.", "With spin–orbit coupling a gap in r²SCAN is usually too narrow, so it needn't be nearer the real one than the gap without."], "structure": {"cell": {"a": 3.923, "b": 17.691, "c": 12.714}, "sites": [["Ag", "4a", 0, 0.0124, 0], ["Bi", "4a", 0, 0.347, 0.2778], ["Bi", "4a", 0, 0.4047, 0.7338], ["In", "4a", 0, 0.2937, 0.9828], ["S", "4a", 0, 0.0033, 0.6972], ["S", "4a", 0, 0.1453, 0.924], ["S", "4a", 0, 0.2064, 0.329], ["S", "4a", 0, 0.2192, 0.6136], ["S", "4a", 0, 0.4347, 0.9328]], "relaxed_in": "r²SCAN", "starting_structure": "a calculated one from the Alexandria database"}, "values": {"host_band_gap_eV": 2.04, "stable_charges": [2, 0, -2], "transition_levels": [{"charges": "+2/0", "above_valence_band_eV": 0.96, "below_conduction_band_eV": 1.08}, {"charges": "0/-2", "above_valence_band_eV": 1.6, "below_conduction_band_eV": 0.44}]}, "ground_state": {"method": "r²SCAN", "program": "our DFT code", "energy_above_hull_meV_per_atom": 46, "magnetic_order": "none"}, "notes_on_the_results": {"notes": ["Charges from +2 to −2 were calculated, in a supercell of 54 atoms whose images lie 10.6 Å apart. There, at one mean-value k-point, away from Γ, VASP relaxed 15 defect structures with PBEsol, and then, with r²SCAN, the best at each charge that the defect held. A relaxation stops, often at its first step in the second functional, once it is predicted to gain under 4 meV more in the first or 8 meV in the second, and that gain is counted. One that runs out of steps may have up to 50 meV left. The size correction (after Kumagai and Oba) uses a static permittivity of 16 to 84 by axis. Of three sites it is on the one that is lowest at a charge of +2, by 0.31 and 0.36 eV in PBEsol. Its other charges were started only there, and on another site its levels may differ. Of the five sites that S has, only three were calculated.", "As the Fermi level rises through the gap, the defect's charge goes from +2 to 0, then −2. (+2/0) lies 0.96 eV above the valence-band top and 1.08 eV below the conduction-band bottom. It takes more than one electron at once (negative U), and there the charge +1 lies 0.22 eV higher. (0/−2) lies 1.60 eV above the valence-band top and 0.44 eV below the conduction-band bottom. It takes more than one electron at once (negative U), and there the charge −1 lies 0.14 eV higher.", "Counting from the valence-band top, the study from r²SCAN's energies, in HSE06's gap of 1.9 eV, has (+2/0) at 0.81 eV; (0/−2) at 1.42 eV. That puts (+2/0) 1.05 eV and (0/−2) 0.45 eV below HSE06's conduction-band bottom.", "At a charge of +2, its 2 nearest Ag (at first 2.54 Å away) move about 0.5 Å outwards, its nearest In (at first 2.57 Å away) moves about 0.4 Å outwards, and its nearest Bi (at first 2.59 Å away) moves about 0.7 Å outwards. At a charge of 0, its 2 nearest Ag (at first 2.54 Å away) move about 0.75 Å inwards, its nearest In (at first 2.57 Å away) moves about 0.45 Å outwards, and its nearest Bi (at first 2.59 Å away) moves about 0.75 Å inwards. At a charge of −2, one Bi atom nearby moves 1.1 Å towards the site, and then has 3 S at 2.72 to 3.29 Å, 2 Ag at 2.93 Å and 1 In at 3.20 Å."]}, "run_times": {"this_property": ["Our DFT code, r²SCAN DFPT permittivity and Born charges with their ground state (18 atoms, 81 k-points, further k-points of its own for the field's response): 50 s on 16 vCPUs (AMD EPYC).", "Our DFT code, RPA@r²SCAN dielectric matrix at one q-point with its ground state (18 atoms, 3 k-points, 1,841 empty bands, 150 eV screening cutoff): 3.1 min on 16 vCPUs (Intel Xeon).", "Our DFT code, DD-RSH-CAM single point (18 atoms, 60 k-points): 3.8 min on 32 vCPUs (Intel Xeon).", "Our DFT code, DD-RSH-CAM's screened stand-in single point with band energies (18 atoms, 60 k-points, bands at 3 k-points): 4.3 min on 32 vCPUs (Intel Xeon).", "Our DFT code, r²SCAN single point (18 atoms, 24 k-points): 15 s on 4 vCPUs (AMD EPYC).", "Our DFT code, HSE06 single point with band energies (18 atoms, 60 k-points, bands at 3 k-points): 4.1 min on 32 vCPUs (Intel Xeon).", "Our DFT code, r²SCAN single point with band energies (18 atoms, 81 k-points, bands at 4 k-points): 27 s on 4 vCPUs (AMD EPYC).", "Our DFT code, r²SCAN DFPT Γ-point phonons, permittivity and Born charges with their ground state (18 atoms, 81 k-points, further k-points of its own for the field's response): 2.9 min on 16 vCPUs (AMD EPYC).", "Our DFT code, r²SCAN DFPT Γ-point phonons with their ground state (18 atoms, 240 k-points): 4.5 min on 16 vCPUs (AMD EPYC).", "pydefect, finite-size charge corrections, 24 runs: 2 to 5 s each on 4 vCPUs, summing to 69 s.", "Its runs, timed or not, include those on the perfect crystal, and the semilocal search for the defect's structures."]}}